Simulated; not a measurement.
{"formula": "Cs2AgCl3", "space_group": "Pnma", "property": "spin–orbit splittings at the band edges", "method": {"name": "r²SCAN with spin–orbit coupling", "program": "dft", "known_error": "In our tests on 11 semiconductors with no atom heavier than tellurium, r²SCAN's split-off energies were typically 5% under the measured ones (in Carrier and Wei, arXiv:cond-mat/0403409), while its gaps are usually too narrow, and its spin splittings have had only one test against measurement (Sakano et al., arXiv:1205.3005)."}, "notes": ["The bands, and so the gap, were made self-consistent with spin–orbit coupling, with no atom moved.", "The crystal has an inversion, which with time reversal keeps every level twofold, so no band's spins are split.", "The remaining notes are on the crystal's structure and ground state.", "r²SCAN+rVV10 puts Cu's and Ag's filled d levels too high, so such a compound's gap is typically 1 to 2 eV too narrow, and can close."], "values": {"r²SCAN_gap_without_the_coupling_eV": 3.63, "r²SCAN_gap_with_the_coupling_eV": 3.58, "valence_top_at": "Γ", "conduction_bottom_at": "Γ", "valence_spin_splitting_meV": 0, "valence_spin_splitting_coefficient_α_eV_Å": 0, "conduction_spin_splitting_meV": 0, "conduction_spin_splitting_coefficient_α_eV_Å": 0}, "structure": {"cell": {"a": 13.087, "b": 4.513, "c": 13.685}, "sites": [["Cs", "4c", 0.0127, 0.25, 0.173], ["Cs", "4c", 0.1732, 0.25, 0.5188], ["Ag", "4c", 0.2544, 0.25, 0.8005], ["Cl", "4c", 0.137, 0.25, 0.951], ["Cl", "4c", 0.2765, 0.25, 0.2106], ["Cl", "4c", 0.4421, 0.25, 0.8595]], "relaxed_in": "r²SCAN+rVV10", "starting_structure": "a measured one from the Crystallography Open Database"}, "ground_state": {"method": "r²SCAN+rVV10", "program": "dft", "energy_above_hull_meV_per_atom": 6, "magnetic_order": "none"}, "notes_on_the_results": {"notes": ["Without the coupling, neither edge is a threefold level that lies clear of the other bands, so no split-off energy is given."]}, "run_times": {"this_property": ["r²SCAN single point (24 atoms, 12 k-points): 22 s on 4 vCPUs (AMD EPYC).", "r²SCAN single point (24 atoms, 48 k-points): 18 s on 16 vCPUs (AMD EPYC).", "r²SCAN single point with band energies (24 atoms, 12 k-points, bands at 54 k-points): 24 s on 16 vCPUs (AMD EPYC).", "r²SCAN single point with band energies (24 atoms, 12 k-points, bands at 5 k-points): 25 s on 4 vCPUs (AMD EPYC).", "r²SCAN+SOC single point with band energies (24 atoms, 12 k-points, with a search for the band edges over many further k-points): 39 s on 16 vCPUs (AMD EPYC).", "Together these used 25 vCPU-minutes."]}}